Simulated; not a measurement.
{"formula": "Mg2In6Bi", "space_group": "C2/m", "property": "optical response and colour of a metal", "method": {"name": "r²SCAN", "program": "dft", "known_error": "In our tests on 21 metals, its reflectance near 633 nm missed the measured one by 4 percentage points in the median, but by 19 to 28 in copper, TiN and AuAl₂, and in an earlier test by 38 in VN."}, "notes": ["The spectrum is that of independent particles, without local fields or spin–orbit coupling. The free electrons' damping isn't calculated, but taken as 0.1 eV. The transitions between bands are smeared by 0.1 eV, and their lifetimes, which would smooth peaks and dips, are left out.", "A reflectance is a flat surface's at normal incidence, and the colour is that of its mirror reflection in daylight. They and ε are means over polarisations. The film is free-standing and has that mean ε, and the sunlight is AM1.5G. The sphere is far smaller than the wavelength, and a value for a range is a mean over photon energy.", "The lowest plasmon is taken as the first energy at which ε₁ rises through zero with an ε₂ under 2, or under 5 if that zero is sharp. The strongest peak of energy loss can lie far higher. Over 8 eV ε₁ often grazes zero, so the plasmon can be many eV wide, and another zero could have counted. Its energy hasn't been tested against measurement."], "structure": {"cell": {"a": 13.754, "b": 3.365, "c": 10.327, "beta": 105.38}, "sites": [["Mg", "4i", 0.3392, 0, 0.7711], ["In", "4i", 0.004, 0, 0.3418], ["In", "4i", 0.3237, 0, 0.1179], ["In", "4i", 0.3279, 0, 0.4345], ["Bi", "2a", 0, 0, 0]], "relaxed_in": "r²SCAN", "starting_structure": "a calculated one from the Alexandria database"}, "values": {"unscreened_plasma_energy_of_free_electrons_eV": 6.78, "least_unscreened_plasma_energy_over_polarisations_eV": 5.64, "polarisation_of_plasmon_and_onset": "in the direction in which the crystal conducts best", "lowest_plasmon_eV": 11.38, "interband_onset_eV": null, "reflectance_percent": {"450 nm": 87, "550 nm": 87, "633 nm": 87, "650 nm": 87}, "permittivity_at_633_nm": {"ε1": -38, "ε2": 21}, "interband_ε2": {"0.5 eV": 218, "0.75 eV": 123, "1 eV": 79, "1.25 eV": 55, "1.5 eV": 44, "2 eV": 20, "3 eV": 6.0, "5 eV": 1.3}, "plasmonic_quality_−ε1/ε2_at_633_nm": 1.8, "colour_CIELAB": {"L*": 95, "a*": 0, "b*": 0, "C*": 0}, "sunlight_absorbed_by_an_opaque_piece_percent": 13, "daylight_through_a_10_nm_film_percent": 13, "width_of_hyperbolic_range_eV": 0.0, "absorption_of_a_small_sphere_in_water_um2_per_um3": {"400 to 700 nm": 4.6, "700 to 1350 nm": 1.3}, "mean_interband_ε2_from_800_to_2500_nm": 93}, "ground_state": {"method": "r²SCAN", "program": "dft", "energy_above_hull_meV_per_atom": 93, "magnetic_order": "none"}, "notes_on_the_results": {"notes": ["The free electrons' plasma energy is 6.78 eV (7.4 at 6° from c, 7.2 along b and 5.6 nearly perpendicular to the bc plane). The plasmon is given for light polarised in the direction in which the crystal conducts best. With the transitions between bands, the lowest plasmon lies at 11.38 eV, where that polarisation's ε₁ rises through zero and ε₂, with the free electrons' part, is 0.14.", "For light polarised in the direction in which the crystal conducts best, the ε₂ of the transitions between bands is already over 1 at 0.3 eV, the lowest energy that is looked at, so no onset is given. A clear window, in which it stays under 1 just above the plasmon, is looked for only where the plasmon lies under 5 eV.", "At 633 nm, depending on the polarisation, the reflectance runs from 82 to 89%, a contrast of 7 points.", "The absorption of a small sphere of it in water has no strong, clear peak between 0.5 and 5 eV, but rises to 90 μm² per μm³ by 5 eV. The sphere's plasmon needs ε₁ near −3.5 and a small ε₂."]}, "run_times": {"this_property": ["r²SCAN single point with independent-particle optics (9 atoms, 324 k-points, 123 bands, k·p interpolation between the k-points): 60 s on 16 vCPUs (AMD EPYC)."]}}